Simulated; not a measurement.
{"series": "regular sites of one stack as traps, in a stack of amorphous Al₂O₃ on amorphous InGa₃Zn₂O₈", "what_changes": "its site", "about": "These values are gathered from the members' own records, and the series may have further members that aren't given here. A pair of members is compared in the methods that have both. The methods disagree on it if two put it in opposite orders, each by more than any stated margin, and it's otherwise too close to tell if one is within that margin. Signs are counted likewise. A percentage is null where the mean size is within the margin. Agreement between methods doesn't show that they're right.", "quantities": [{"quantity": "the level +1/0, in eV over the valence edge of amorphous InGa₃Zn₂O₈", "methods_and_checks": ["Plane-wave PAW DFT, with waves that fade out about a cutoff of 510 eV and end at 561, the one k-point (¼, ¼, ¼) and 0.01 eV of Gaussian smearing. The meta-GGA r²SCAN and the screened hybrid HSE06 each relaxed all the atoms, at a fixed lattice. Each cell is a periodic stack of 200 to 350 atoms or so, and a charge's images are corrected for in a model of layered dielectrics. Each charge has the lowest form that a search found near that site with the charge kept at the defect. Where a level lies outside the stack's gap, one of its charges is only metastable, and may lie several eV over a form that gives its carrier to the bands. A layer's band edges are calculated apart, in the same functional on a k-mesh, and lined up by the potential at its inner atoms. They are the bulk material's, and lack a thin layer's confinement, though a monolayer's are those of the lone sheet. A crystal's have r²SCAN's shift from spin–orbit coupling, which nothing else has, and a glass's lie in the tails of its bands. Against 10 measured levels of dangling bonds at Si and SiC under SiO₂, HSE06 was 0.58 eV off on average (28% of the gap). That failed our check, as it did no better between like cases than predicting no change. On Si its +1/0 levels were on average 0.31 eV too low (28%), and its 0/−1 levels 0.13 eV too high (12%). On SiC those of a C adatom over a second-layer C, which may not be the measured centre, were 2.01 eV too high (62%). Against 46 measured levels of main-group defects in bulk crystals, placed in the middle of such stacks' channels, HSE06 gave a value for 43, and was 0.13 eV off on average (7% of the gap). That missed our marks, but beat predicting no change between like cases. Against 24 measured levels of transition metals placed likewise, HSE06 was 0.18 eV off on average (13% of the gap). That passed our check. Against 9 measured levels in insulators, which are less surely assigned, HSE06 gave a value for 7, and was 0.54 eV off on average (8% of the insulator's calculated gap), mostly too low. That missed our marks, but beat predicting no change between like cases. Against 36 measured valence offsets at insulators, HSE06 was 0.73 eV off on average (36% of their size), mostly too low. That missed our marks, but beat predicting no change between like cases. HSE06's isotropic hyperfine couplings were a median of 22% from 9 measured ones. That missed our marks, but beat predicting no change between like cases."], "members": [{"member": "a regular O atom, as a place where a carrier may trap itself, 1.9 Å into the amorphous Al₂O₃ from interface 2, amorphous InGa₃Zn₂O₈ over amorphous Al₂O₃ (at O73, which was bonded to two Al)", "HSE06": 0.86, "HISS": 1.3, "TASK": -0.14}, {"member": "a regular O atom, as a place where a carrier may trap itself, 3.8 Å into the amorphous Al₂O₃ from interface 2, amorphous InGa₃Zn₂O₈ over amorphous Al₂O₃ (at O236, which was bonded to two Al)", "HSE06": 0.95, "HISS": 1.51, "TASK": -0.09, "r²SCAN": 0.11}], "agreement": {"margin": 0.05, "HISS against HSE06": {"on_each_member's_sign": {"agree": 2, "disagree": 0}, "on_each_pair's_order": {"agree": 1, "disagree": 0}, "mean_difference": 0.5, "mean_absolute_difference_as_percent_of_the_mean_size": 55.2, "mean_absolute_difference_in_changes_between_members_as_percent_of_their_mean_size": 133.3}, "TASK against HSE06": {"on_each_member's_sign": {"agree": 0, "disagree": 2}, "on_each_pair's_order": {"agree": 0, "disagree": 0, "too_close_to_tell": 1}, "mean_difference": -1.02, "mean_absolute_difference_as_percent_of_the_mean_size": 112.7, "mean_absolute_difference_in_changes_between_members_as_percent_of_their_mean_size": 44.4}}}, {"quantity": "the formation energy of charge +1, in eV, with atoms exchanged with their elements and the Fermi level at the valence edge of amorphous InGa₃Zn₂O₈", "methods_and_checks": ["Plane-wave PAW DFT, with waves that fade out about a cutoff of 510 eV and end at 561, the one k-point (¼, ¼, ¼) and 0.01 eV of Gaussian smearing. The meta-GGA r²SCAN and the screened hybrid HSE06 each relaxed all the atoms, at a fixed lattice. Each cell is a periodic stack of 200 to 350 atoms or so, and a charge's images are corrected for in a model of layered dielectrics. Each charge has the lowest form that a search found near that site with the charge kept at the defect. Where a level lies outside the stack's gap, one of its charges is only metastable, and may lie several eV over a form that gives its carrier to the bands. A layer's band edges are calculated apart, in the same functional on a k-mesh, and lined up by the potential at its inner atoms. They are the bulk material's, and lack a thin layer's confinement, though a monolayer's are those of the lone sheet. A crystal's have r²SCAN's shift from spin–orbit coupling, which nothing else has, and a glass's lie in the tails of its bands. Against 10 measured levels of dangling bonds at Si and SiC under SiO₂, HSE06 was 0.58 eV off on average (28% of the gap). That failed our check, as it did no better between like cases than predicting no change. On Si its +1/0 levels were on average 0.31 eV too low (28%), and its 0/−1 levels 0.13 eV too high (12%). On SiC those of a C adatom over a second-layer C, which may not be the measured centre, were 2.01 eV too high (62%). Against 46 measured levels of main-group defects in bulk crystals, placed in the middle of such stacks' channels, HSE06 gave a value for 43, and was 0.13 eV off on average (7% of the gap). That missed our marks, but beat predicting no change between like cases. Against 24 measured levels of transition metals placed likewise, HSE06 was 0.18 eV off on average (13% of the gap). That passed our check. Against 9 measured levels in insulators, which are less surely assigned, HSE06 gave a value for 7, and was 0.54 eV off on average (8% of the insulator's calculated gap), mostly too low. That missed our marks, but beat predicting no change between like cases. Against 36 measured valence offsets at insulators, HSE06 was 0.73 eV off on average (36% of their size), mostly too low. That missed our marks, but beat predicting no change between like cases. HSE06's isotropic hyperfine couplings were a median of 22% from 9 measured ones. That missed our marks, but beat predicting no change between like cases."], "members": [{"member": "a regular O atom, as a place where a carrier may trap itself, 1.9 Å into the amorphous Al₂O₃ from interface 2, amorphous InGa₃Zn₂O₈ over amorphous Al₂O₃ (at O73, which was bonded to two Al)", "HSE06": -0.86, "HISS": -1.29}, {"member": "a regular O atom, as a place where a carrier may trap itself, 3.8 Å into the amorphous Al₂O₃ from interface 2, amorphous InGa₃Zn₂O₈ over amorphous Al₂O₃ (at O236, which was bonded to two Al)", "HSE06": -0.95, "HISS": -1.51, "r²SCAN": -0.11}], "agreement": {"margin": 0.05, "all methods": {"on_each_member's_sign": {"agree": 2, "disagree": 0}, "on_each_pair's_order": {"agree": 1, "disagree": 0}}, "HISS against HSE06": {"on_each_member's_sign": {"agree": 2, "disagree": 0}, "on_each_pair's_order": {"agree": 1, "disagree": 0}, "mean_difference": -0.495, "mean_absolute_difference_as_percent_of_the_mean_size": 54.7, "mean_absolute_difference_in_changes_between_members_as_percent_of_their_mean_size": 144.4}}}]}